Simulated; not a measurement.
{"formula": "Cs2TaNiSe4", "space_group": "C2/c", "property": "orbital make-up of the electronic states", "method": {"name": "r²SCAN+rVV10, with Löwdin's projections of the states", "program": "our DFT code", "known_error": "In our tests on 61 crystals, our DFT code and VASP agreed within 0.05 eV on a centre and 1 point on a share nine times in ten, but another choice of orbitals often changes a share by 10 to 60% of itself, and typically moves a centre by 0.1 eV, or by 0.3 for an early metal's d and 0.7 for a metal's p."}, "notes": ["Our DFT code projects the states on free atoms' orbitals, made orthogonal by Löwdin's method, and our own script averages over energy, so counts and shares are approximate.", "A shell's centre is the mean energy of the middle 80% of its filled states, over all its element's atoms, and its marks are the means around their 10% and 90% points. Its count includes its share of the bonds, so a formally empty shell has one too.", "Energies are from the valence-band top, and states are counted down to −12 eV, or −17 for Cs 5p, Ta 5d and Se 4p. A shell may have gaps between its marks, so its centre is a mean and needn't be a level. Weight in a distant band can pull a mark far out, and the centre too.", "The shares of the highest filled and the lowest empty state are means over any states that are degenerate with them. Those within 0.3 eV can differ, since a flatter band nearby can outweigh that state.", "The rest of the states lies in shells that aren't named, such as most elements' outer s, or in no orbital, as between the atoms. Most metals' empty p shells aren't projected on, so their neighbours' counts and shares take in part of that weight.", "The empty d shell of Cs isn't projected on, so the other atoms' shares take in part of that weight.", "These states are calculated without spin–orbit coupling, which would split Cs 5p, Se 4p and Ta 5d.", "The remaining notes are on the crystal's structure and ground state.", "r²SCAN's large moments can open a gap in a chalcogenide or pnictide of Fe, Co or Ni that is really a metal, as FeSe is, though a real gap may also be over twice as wide.", "r²SCAN+rVV10 can choose the wrong magnetic order, or give one to a crystal that really has none."], "caution": "The crystal's structure or ground state is in some doubt; see the notes after the results.", "structure": {"cell": {"a": 14.304, "b": 5.765, "c": 14.428, "beta": 118.52}, "sites": [["Cs", "8f", 0.1806, 0.1413, 0.1059], ["Ni", "4e", 0, 0.3889, 0.25], ["Ta", "4e", 0, 0.894, 0.25], ["Se", "8f", 0.0438, 0.3582, 0.6431], ["Se", "8f", 0.1465, 0.144, 0.3598]], "relaxed_in": "r²SCAN+rVV10", "starting_structure": "a calculated one, made by putting other elements into a structure from the Materials Project or the Crystallography Open Database and relaxing it with the learned potential PET-OMat"}, "values": {"filled_shells": {"Cs 5p": {"electrons_per_atom": 6.0, "centre_eV": -8.76, "lower_mark_eV": -8.9, "upper_mark_eV": -8.6}, "Ni 3d": {"electrons_per_atom": 8.7, "centre_eV": -1.75, "lower_mark_eV": -3.7, "upper_mark_eV": -0.3}, "Ta 5d": {"electrons_per_atom": 3.9, "centre_eV": null, "lower_mark_eV": null, "upper_mark_eV": -1.1}, "Se 4p": {"electrons_per_atom": 4.7, "centre_eV": -2.88, "lower_mark_eV": -4.4, "upper_mark_eV": -1.1}}, "shares_within_0.3_eV_of_the_valence_band_top_percent": {"Ni 3d": 60, "Se 4p": 33, "Ta 5d": 4, "the rest": 4}, "shares_within_0.3_eV_of_the_conduction_band_bottom_percent": {"Ni 3d": 68, "Se 4p": 23, "Ta 5d": 5, "the rest": 5}, "shares_of_the_highest_filled_state_percent": {"Ni 3d": 48, "Se 4p": 46, "Ta 5d": 2, "the rest": 4}, "shares_of_the_lowest_empty_state_percent": {"Ni 3d": 73, "Se 4p": 17, "Ta 5d": 3, "the rest": 6}, "other_spins_edge_below_the_valence_band_top_eV": 0.31, "other_spins_edge_above_the_conduction_band_bottom_eV": 1.05, "top_and_bottom_have_opposite_spins": false}, "ground_state": {"method": "r²SCAN+rVV10", "program": "our DFT code", "energy_above_hull_meV_per_atom": 9, "magnetic_order": "ferromagnetic", "kind_of_order_is_decided_in_this_method": false}, "notes_on_the_results": {"notes": ["Part of Ta 5d lies far down, among the s bands, which pull its lower mark down to −8.4 eV, and can pull its centre too, which comes out at −3.14 eV, so neither is given as a value.", "The highest energy at which Cs 5p holds most of the states is −8.60 eV, and the next band begins 3.40 eV above that.", "The remaining notes are on the crystal's structure and ground state.", "The crystal's relaxation began in space group Fddd with 16 atoms in the primitive cell, and didn't keep that symmetry.", "The magnetic order is undecided, since the lowest states are too close to rank with confidence."]}, "run_times": {"this_property": ["Our DFT code, r²SCAN+rVV10 single point with density of states (32 atoms, 36 k-points, 240-point k-mesh for the density of states, spin-polarised): 14 min on 16 vCPUs (Intel Xeon)."]}}